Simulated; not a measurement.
{"series": "Reduction of M(VI) with only water's ligands, at a net charge of −1, to M(V), with no proton", "what_changes": "the element M", "about": "These values are gathered from the members' own records, and the series may have further members that aren't given here. A pair of members is compared in the methods that have both. The methods disagree on it if two put it in opposite orders, each by more than any stated margin, and it's otherwise too close to tell if one is within that margin. Signs are counted likewise. A percentage is null where the mean size is within the margin. Agreement between methods doesn't show that they're right.", "quantities": [{"quantity": "standard potential against the hydrogen electrode, in V, with 12 outer waters", "methods_and_checks": ["Single points in def2-TZVPD and SMD water, with any CCSD(T) in a local approximation (DLPNO) and near its basis limit, on B3LYP-D4's structures and vibrations of the lowest forms that a learned potential proposed, at 25 °C. Any CCSD(T) has ωB97M-V's outer waters. All methods share their arrangements, which scatter by about 6 kJ/mol a solute, so small differences between members may be chance. Against 76 potentials that were measured, or follow from measured constants, ωB97M-V's values with 12 outer waters were 0.20 V off on average (34% of their mean size), with a mean error of +0.12. The other methods' average misses were: PBE0-D3(BJ) 0.19, r²SCAN-D4 0.31, CCSD(T) 0.08 (on 12). Between like-charged cases that differ only in the ion or the ligand, the 104 changes were off by 35% of their measured mean size, and 96% of the 83 of 0.2 V or more had the right sign. Within one oxidation state, the 46 changes were off by 14% of their measured mean size, and 100% of the 35 of 0.2 V or more had the right sign. The check of ωB97M-V, whose marks were 0.3 V, 50% and 85%, was passed."], "members": [{"member": "Mo", "note": "[MoO₃(OH)]⁻ + 2 H₂O + e⁻ ⇌ [MoO(OH)₅]²⁻.", "ωB97M-V": -0.72, "PBE0-D3(BJ)": -1.07, "r²SCAN-D4": -1.18}, {"member": "W", "note": "[WO₃(OH)]⁻ + 2 H₂O + e⁻ ⇌ [WO(OH)₅]²⁻.", "ωB97M-V": -1.05, "PBE0-D3(BJ)": -1.36, "r²SCAN-D4": -1.41}], "agreement": {"margin": 0.05, "all methods": {"on_each_member's_sign": {"agree": 2, "disagree": 0}, "on_each_pair's_order": {"agree": 1, "disagree": 0}}, "PBE0-D3(BJ) against ωB97M-V": {"on_each_member's_sign": {"agree": 2, "disagree": 0}, "on_each_pair's_order": {"agree": 1, "disagree": 0}, "mean_difference": -0.33, "mean_absolute_difference_as_percent_of_the_mean_size": 37.3, "mean_absolute_difference_in_changes_between_members_as_percent_of_their_mean_size": 12.1}, "r²SCAN-D4 against ωB97M-V": {"on_each_member's_sign": {"agree": 2, "disagree": 0}, "on_each_pair's_order": {"agree": 1, "disagree": 0}, "mean_difference": -0.41, "mean_absolute_difference_as_percent_of_the_mean_size": 46.3, "mean_absolute_difference_in_changes_between_members_as_percent_of_their_mean_size": 30.3}}}, {"quantity": "standard potential against the hydrogen electrode, in V, with no outer waters", "methods_and_checks": ["Single points in def2-TZVPD and SMD water, with any CCSD(T) in a local approximation (DLPNO) and near its basis limit, on B3LYP-D4's structures and vibrations of the lowest forms that a learned potential proposed, at 25 °C. Each species' form was chosen by ωB97M-V, allowing for outer waters, and so needn't be its lowest without them, or in another method. Against 76 potentials that were measured, or follow from measured constants, ωB97M-V's values with no outer waters were 0.47 V off on average (83% of their mean size), with a mean error of +0.43. The other methods' average misses were: PBE0-D3(BJ) 0.36, r²SCAN-D4 0.27, LC-ωPBE-D3(BJ) 0.44, CCSD(T) 0.29 (on 12). Between like-charged cases that differ only in the ion or the ligand, the 104 changes were off by 29% of their measured mean size, and 99% of the 83 of 0.2 V or more had the right sign. Within one oxidation state, the 46 changes were off by 18% of their measured mean size, and 100% of the 35 of 0.2 V or more had the right sign. The check of ωB97M-V, whose marks were 0.3 V, 50% and 85%, was missed."], "members": [{"member": "Mo", "note": "[MoO₃(OH)]⁻ + 2 H₂O + e⁻ ⇌ [MoO(OH)₅]²⁻.", "ωB97M-V": -1.35, "PBE0-D3(BJ)": -1.78, "r²SCAN-D4": -1.89, "LC-ωPBE-D3(BJ)": -1.5}, {"member": "W", "note": "[WO₃(OH)]⁻ + 2 H₂O + e⁻ ⇌ [WO(OH)₅]²⁻.", "ωB97M-V": -1.57, "PBE0-D3(BJ)": -1.97, "r²SCAN-D4": -2.04, "LC-ωPBE-D3(BJ)": -1.69}], "agreement": {"margin": 0.05, "all methods": {"on_each_member's_sign": {"agree": 2, "disagree": 0}, "on_each_pair's_order": {"agree": 1, "disagree": 0}}, "PBE0-D3(BJ) against ωB97M-V": {"on_each_member's_sign": {"agree": 2, "disagree": 0}, "on_each_pair's_order": {"agree": 1, "disagree": 0}, "mean_difference": -0.415, "mean_absolute_difference_as_percent_of_the_mean_size": 28.4, "mean_absolute_difference_in_changes_between_members_as_percent_of_their_mean_size": 13.6}, "r²SCAN-D4 against ωB97M-V": {"on_each_member's_sign": {"agree": 2, "disagree": 0}, "on_each_pair's_order": {"agree": 1, "disagree": 0}, "mean_difference": -0.505, "mean_absolute_difference_as_percent_of_the_mean_size": 34.6, "mean_absolute_difference_in_changes_between_members_as_percent_of_their_mean_size": 31.8}, "LC-ωPBE-D3(BJ) against ωB97M-V": {"on_each_member's_sign": {"agree": 2, "disagree": 0}, "on_each_pair's_order": {"agree": 1, "disagree": 0}, "mean_difference": -0.135, "mean_absolute_difference_as_percent_of_the_mean_size": 9.2, "mean_absolute_difference_in_changes_between_members_as_percent_of_their_mean_size": 13.6}}}]}